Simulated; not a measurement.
{"material": "Cmcm Fe₃Al₂Si₄(001) on P6₃/mmc Ta₂AlC(0001)", "family": "joints between two conductors", "design": {"substrate": "Ta2AlC", "film": "Fe3Al2Si4", "fit": 1}, "method": "One abrupt interface between two stoichiometric slabs in vacuum, at 0 K, with the film strained to the substrate. Indices are on the axes of each space group's standard setting. Each crystal was relaxed beforehand in r²SCAN+rVV10 in VASP. The learned potential PET-MAD ranked its faces and endings, and with D3 chose the arrangement, and but for magnetic metals and some other magnets set the film's thinning and inner displacements and each slab's far face, which DFT holds as they are. r²SCAN+rVV10 in our DFT code (PAW, 480 eV, dipole correction) relaxed up to 6 Å on each side of the interface, and the same atoms of each slab alone, for up to three pairs of endings. The values are those of the pair with the highest work of separation less the cost of its two cuts, which is the potential's less what the bare slabs gain in DFT.", "check_against_measurements": {"summary": "The works were compared with published values for 30 pairs. The 6 pairs of solid elements, whose values rest on estimated surface energies, were 0.27 J/m² off (root mean square), but the 24 of a metal on a carbide, nitride or boride, mostly measured as liquid drops and then raised by 28% (the median by which the solid metals' calculated surface energies exceed their liquids' measured surface tensions), were 1.3 J/m² too high on average, and their differences hardly beat predicting none (1.15 against 1.26 J/m²). The work functions of 41 faces, nearly all of elements, were 0.31 eV off, and 0.11 eV too low on average. Works between other compounds, and the distance, are unchecked. About a fifth of the library was added after this comparison: most of its magnets, ordered alloys and semimetals, every crystal of over 24 atoms, and those with Pr, Nd or a noble gas.", "properties": {"work of separation": {"bar": "missed, with an error in a change of 1.18 J/m², against a bar of 0.45 and 1.44 for predicting no change", "least_change_taken_as_resolved": "1.45 J/m²"}, "contact potential": {"bar": "missed, with an error in a change of 0.41 eV, against a bar of 0.30 and 0.82 for predicting no change", "least_change_taken_as_resolved": "0.45 eV"}}}, "warnings": ["Nothing tests how far the two crystals would react in time, or whether this interface could be grown. Other faces, endings or oxygen contents can give very different values."], "substrate": {"formula": "Ta2AlC", "space_group": "P6_3/mmc", "lattice_lengths_A": [3.068, 3.068, 13.912], "face": "(0001)", "cells_in_the_ending": 1, "outer_planes_before_relaxing": "Ta, C at 1.3 Å, Ta at 2.5 Å", "on_the_relaxed_bare_face": "each element's outermost atom lies at a depth of 0.0 Å for Ta, 1.2 Å for C and 4.7 Å for Al", "bare_work_function_eV": 5.15}, "film": {"formula": "Fe3Al2Si4", "space_group": "Cmcm", "lattice_lengths_A": [3.621, 12.104, 9.961], "face": "(001)", "cells_in_the_ending": 1, "outer_planes_before_relaxing": "FeAl, FeSi₂ at 1.4 Å, FeAl at 2.7 Å", "on_the_relaxed_bare_face": "each element's outermost atom lies at a depth of 0.0 Å for Al, 0.3 Å for Fe and 1.2 Å for Si", "note": "The lattice lengths are the unstrained crystal's, and the bare levels the strained film's.", "bare_work_function_eV": 3.96}, "fit": "3 cells of Fe₃Al₂Si₄(001) on 8 of Ta₂AlC(0001), with [3-10] along [5-4-10], in 65.2 Å² and 145 atoms; the film is strained by +1.4% and −2.2% in the plane and +0.7% along its normal", "values": {"work_of_separation_J_per_m2": 4.69, "shortest_distance_across_A": 2.47, "contact_potential_eV": -1.18}, "standard_errors": {"work_of_separation_J_per_m2": 0.04, "contact_potential_eV": 0.35}, "definitions": {"work_of_separation_J_per_m2": "The energy to part the interface into two relaxed slabs, with the film still strained.", "shortest_distance_across_A": "The shortest distance between an atom of the substrate and one of the film.", "contact_potential_eV": "The film's work function less the substrate's, on the bare faces that join.", "standard_errors": "Rough allowances for tied endings, a field in a slab, charge in r²SCAN's bands or a semimetal's gap on the k-mesh. They aren't statistical, and leave out the method's own error."}, "search": ["the learned potential PET-MAD, with D3's dispersion, relaxed 48 placings of 6 pairs of endings, and has a work of separation of 4.96 J/m² for this one", "Ta₂AlC ends, before relaxing and in one cell of its face, in Ta, C at 1.3 Å, Ta at 2.5 Å", "Fe₃Al₂Si₄ ends, before relaxing and in one cell of its face, in FeAl, FeSi₂ at 1.4 Å, FeAl at 2.7 Å"], "other_endings": ["in the same DFT with Fe₃Al₂Si₄ ending in Si₂, FeAl at 1.3 Å, FeSi₂ at 2.6 Å, which ranks 0.10 J/m² behind: contact potential −0.49 eV and work of separation 4.61 J/m², with a bare work function of 4.66 eV for Fe₃Al₂Si₄ and Si–Ta nearest across (its joined cell's furthest atom, of Si, moved 2.01 Å; less sure, for a rearranged joined cell)", "in the same DFT with Fe₃Al₂Si₄ ending in Si, FeAl at 1.0 Å, FeSi₂ at 2.4 Å (the cut goes through a plane of Si₂, and leaves it partly filled, with Si), which ranks 0.46 J/m² behind: contact potential +0.04 eV and work of separation 4.24 J/m², with a bare work function of 5.19 eV for Fe₃Al₂Si₄ and Si–Ta nearest across (its joined cell's furthest atom, of Al, moved 1.58 Å; less sure, for a rearranged joined cell)", "another pair of endings ties with the first, in this ranking or in the potential's alone, so its values could have come first"], "bonding": "shortest distance across 2.47 Å (Fe–Ta, the film's atom first); contacts within 1.17 times their covalent radii and 0.7 Å of both atoms' shortest: Fe–Ta 12.3 per nm² at 2.47–3.16 Å, Al–Ta 12.3 per nm² at 2.52–3.04 Å, Si–Ta 9.2 per nm² at 2.74–2.88 Å", "structure": {"cell_A": [[-1.534, 7.97, 0.0], [-7.67, -2.657, 0.0], [0.0, 0.0, 40.96]], "symbols": "Al Ta C Ta Al Ta C Ta Al Ta C Ta Al Ta C Ta Al Ta C Ta Al Ta C Ta Al Ta C Ta Al Ta C Ta Al Ta C Ta Al Ta C Ta Al Ta C Ta Al Ta C Ta Al Ta C Ta Al Ta C Ta Al Ta C Ta Al Ta C Ta Si Si Al Fe Fe Si Si Fe Al Si Si Al Fe Fe Si Si Fe Al Si Si Al Fe Fe Si Si Fe Al Si Si Al Fe Fe Si Si Fe Al Si Si Al Fe Fe Si Si Fe Al Si Si Al Fe Fe Si Si Fe Al Si Si Al Fe Fe Si Si Fe Al Si Si Al Fe Fe Si Si Fe Al Si Si Al Fe Fe Si Si Fe Al", "substrate_atoms": 64, "positions_from_the_learned_potential_A": [[-6.14, 1.77, 6.76], [-4.6, 0.89, 8.99], [-6.14, -0.0, 10.24], [-6.14, 1.77, 11.51], [-4.6, 0.89, 13.73], [-6.14, 1.75, 15.93], [-6.18, -0.01, 17.24], [-4.62, 0.84, 18.5], [-7.67, 4.42, 6.76], [-6.14, 3.54, 8.99], [-7.67, 2.66, 10.24], [-7.67, 4.43, 11.51], [-6.14, 3.54, 13.73], [-7.66, 4.44, 15.95], [-7.64, 2.69, 17.18], [-6.08, 3.54, 18.49], [-3.07, 1.77, 6.76], [-1.54, 0.89, 8.99], [-3.07, -0.0, 10.24], [-3.07, 1.77, 11.51], [-1.53, 0.89, 13.73], [-3.06, 1.73, 15.91], [-3.07, -0.01, 17.21], [-1.56, 0.92, 18.51], [-4.6, 4.42, 6.76], [-3.07, 3.54, 8.99], [-4.6, 2.66, 10.24], [-4.6, 4.43, 11.51], [-3.07, 3.54, 13.73], [-4.62, 4.44, 15.92], [-4.63, 2.59, 17.13], [-3.1, 3.49, 18.24], [-4.6, -0.89, 6.76], [-4.6, 6.2, 8.99], [-6.14, 5.31, 10.24], [-4.6, -0.89, 11.51], [-4.6, 6.2, 13.73], [-4.62, -0.89, 15.97], [-6.12, 5.32, 17.23], [-4.49, 6.2, 18.46], [-7.67, -0.89, 6.76], [-6.14, -1.77, 8.99], [-9.2, 5.31, 10.24], [-7.67, -0.89, 11.51], [-6.14, -1.77, 13.73], [-7.66, -0.89, 15.95], [-7.67, -2.65, 17.22], [-6.15, -1.81, 18.53], [-1.53, 4.42, 6.76], [-7.67, 0.89, 8.99], [-1.53, 2.66, 10.24], [-1.53, 4.43, 11.51], [-7.67, 0.89, 13.73], [-1.52, 4.45, 15.92], [-1.51, 2.66, 17.16], [-7.71, 0.99, 18.46], [-3.07, 7.08, 6.76], [-1.54, 6.2, 8.99], [-3.07, 5.31, 10.24], [-3.07, 7.08, 11.51], [-1.53, 6.2, 13.73], [-3.06, 7.1, 15.94], [-3.05, 5.32, 17.13], [-1.52, 6.22, 18.48], [-5.6, 2.68, 34.2], [-5.05, 0.11, 34.14], [-7.4, -0.43, 33.29], [-4.05, 1.83, 32.92], [-5.3, -0.34, 31.73], [-6.15, 1.72, 31.72], [-4.95, 3.82, 31.77], [-4.05, 1.84, 30.48], [-7.39, -0.41, 30.36], [-5.09, 0.03, 29.4], [-5.77, 2.39, 29.09], [-3.47, 2.83, 28.15], [-6.81, 0.59, 28.0], [-5.55, 2.77, 26.75], [-4.72, 0.68, 26.75], [-5.9, -1.38, 26.75], [-6.77, 0.58, 25.5], [-3.47, 2.82, 25.34], [-5.76, 2.41, 24.37], [-5.04, 0.12, 24.0], [-7.35, -0.44, 23.24], [-4.01, 1.91, 23.02], [-5.34, -0.32, 21.71], [-6.17, 1.77, 20.68], [-5.02, 3.71, 21.84], [-3.87, 2.1, 20.51], [-7.53, -0.59, 20.55], [-2.53, 0.91, 34.2], [-3.51, 6.31, 34.14], [-5.87, 5.77, 33.29], [-0.98, 0.06, 32.92], [-3.77, 5.86, 31.73], [-3.09, -0.05, 31.72], [-1.88, 2.05, 31.77], [-0.98, 0.07, 30.48], [-5.86, 5.79, 30.36], [-3.56, 6.23, 29.4], [-2.7, 0.62, 29.09], [-0.4, 1.06, 28.15], [-3.74, -1.18, 28.0], [-2.48, 0.99, 26.75], [-3.19, 6.88, 26.75], [-4.37, 4.82, 26.75], [-3.77, -1.15, 25.5], [-0.41, 1.04, 25.36], [-2.69, 0.64, 24.37], [-3.58, 6.26, 24.1], [-5.88, 5.81, 23.23], [-0.95, 0.05, 23.04], [-3.9, 5.95, 21.84], [-3.05, -0.05, 20.77], [-1.94, 1.92, 21.89], [-0.75, -0.26, 20.52], [-5.94, 5.64, 20.58], [-8.67, 4.46, 34.2], [-8.11, 1.88, 34.14], [-2.8, 4.0, 33.29], [-7.11, 3.6, 32.92], [-8.37, 1.43, 31.73], [-1.55, 6.15, 31.72], [-8.02, 5.59, 31.77], [-7.11, 3.61, 30.48], [-2.79, 4.02, 30.36], [-8.16, 1.8, 29.4], [-8.84, 4.16, 29.09], [-6.54, 4.6, 28.15], [-2.21, 5.02, 28.0], [-8.62, 4.54, 26.75], [-7.79, 2.45, 26.75], [-1.3, 3.05, 26.75], [-2.21, 5.01, 25.51], [-6.55, 4.59, 25.36], [-8.84, 4.15, 24.45], [-8.11, 1.8, 24.09], [-2.79, 4.03, 23.19], [-7.13, 3.64, 23.05], [-8.18, 1.34, 21.83], [-1.59, 6.04, 21.93], [-8.06, 5.52, 21.85], [-7.48, 3.69, 20.52], [-2.58, 4.28, 20.57]], "relaxed_positions_A": [[-6.14, 1.77, 6.76], [-4.6, 0.89, 8.99], [-6.14, -0.0, 10.24], [-6.14, 1.77, 11.51], [-4.6, 0.89, 13.73], [-6.15, 1.76, 15.94], [-6.16, -0.02, 17.25], [-4.62, 0.85, 18.52], [-7.67, 4.42, 6.76], [-6.14, 3.54, 8.99], [-7.67, 2.66, 10.24], [-7.67, 4.43, 11.51], [-6.14, 3.54, 13.73], [-7.66, 4.44, 15.98], [-7.64, 2.68, 17.21], [-6.08, 3.53, 18.51], [-3.07, 1.77, 6.76], [-1.54, 0.89, 8.99], [-3.07, -0.0, 10.24], [-3.07, 1.77, 11.51], [-1.53, 0.89, 13.73], [-3.07, 1.75, 15.92], [-3.07, -0.01, 17.21], [-1.54, 0.9, 18.5], [-4.6, 4.42, 6.76], [-3.07, 3.54, 8.99], [-4.6, 2.66, 10.24], [-4.6, 4.43, 11.51], [-3.07, 3.54, 13.73], [-4.62, 4.43, 15.92], [-4.63, 2.6, 17.15], [-3.1, 3.48, 18.3], [-4.6, -0.89, 6.76], [-4.6, 6.2, 8.99], [-6.14, 5.31, 10.24], [-4.6, -0.89, 11.51], [-4.6, 6.2, 13.73], [-4.61, -0.89, 15.98], [-6.12, 5.32, 17.24], [-4.51, 6.19, 18.44], [-7.67, -0.89, 6.76], [-6.14, -1.77, 8.99], [-9.2, 5.31, 10.24], [-7.67, -0.89, 11.51], [-6.14, -1.77, 13.73], [-7.66, -0.91, 15.98], [-7.66, -2.66, 17.24], [-6.17, -1.84, 18.56], [-1.53, 4.42, 6.76], [-7.67, 0.89, 8.99], [-1.53, 2.66, 10.24], [-1.53, 4.43, 11.51], [-7.67, 0.89, 13.73], [-1.53, 4.44, 15.92], [-1.52, 2.66, 17.17], [-7.68, 0.93, 18.41], [-3.07, 7.08, 6.76], [-1.54, 6.2, 8.99], [-3.07, 5.31, 10.24], [-3.07, 7.08, 11.51], [-1.53, 6.2, 13.73], [-3.07, 7.09, 15.95], [-3.05, 5.31, 17.16], [-1.51, 6.18, 18.48], [-5.6, 2.73, 34.27], [-5.05, 0.15, 34.22], [-7.41, -0.38, 33.37], [-4.05, 1.87, 32.99], [-5.31, -0.3, 31.81], [-6.16, 1.77, 31.8], [-4.96, 3.86, 31.85], [-4.05, 1.88, 30.56], [-7.39, -0.37, 30.43], [-5.09, 0.07, 29.47], [-5.78, 2.43, 29.17], [-3.47, 2.88, 28.23], [-6.82, 0.64, 28.07], [-5.56, 2.81, 26.82], [-4.73, 0.72, 26.82], [-5.91, -1.34, 26.82], [-6.78, 0.64, 25.58], [-3.47, 2.88, 25.41], [-5.77, 2.46, 24.43], [-5.04, 0.17, 24.07], [-7.35, -0.38, 23.27], [-4.03, 1.96, 23.06], [-5.3, -0.23, 21.73], [-6.19, 1.82, 20.65], [-5.03, 3.76, 21.89], [-3.88, 2.13, 20.54], [-7.54, -0.55, 20.58], [-2.54, 0.96, 34.27], [-3.52, 6.35, 34.22], [-5.87, 5.82, 33.37], [-0.98, 0.1, 32.99], [-3.77, 5.9, 31.81], [-3.09, -0.01, 31.8], [-1.89, 2.09, 31.85], [-0.98, 0.11, 30.56], [-5.86, 5.83, 30.43], [-3.56, 6.27, 29.47], [-2.71, 0.66, 29.17], [-0.41, 1.1, 28.23], [-3.75, -1.13, 28.07], [-2.49, 1.04, 26.82], [-3.19, 6.92, 26.82], [-4.37, 4.86, 26.82], [-3.76, -1.09, 25.58], [-0.41, 1.1, 25.42], [-2.7, 0.69, 24.41], [-3.57, 6.32, 24.15], [-5.88, 5.87, 23.28], [-0.93, 0.1, 23.09], [-3.91, 6.01, 21.88], [-3.02, -0.0, 20.71], [-1.96, 1.98, 21.96], [-0.72, -0.21, 20.55], [-5.93, 5.7, 20.6], [-8.67, 4.5, 34.27], [-8.12, 1.92, 34.22], [-2.81, 4.04, 33.37], [-7.12, 3.65, 32.99], [-8.37, 1.47, 31.81], [-1.56, 6.19, 31.8], [-8.02, 5.63, 31.85], [-7.12, 3.65, 30.56], [-2.79, 4.06, 30.43], [-8.16, 1.84, 29.47], [-8.84, 4.2, 29.17], [-6.54, 4.65, 28.23], [-2.21, 5.06, 28.07], [-8.63, 4.58, 26.82], [-7.79, 2.49, 26.82], [-1.3, 3.09, 26.82], [-2.21, 5.07, 25.59], [-6.54, 4.65, 25.42], [-8.85, 4.19, 24.51], [-8.12, 1.85, 24.14], [-2.79, 4.09, 23.25], [-7.13, 3.69, 23.1], [-8.19, 1.39, 21.87], [-1.58, 6.1, 21.97], [-8.05, 5.58, 21.9], [-7.49, 3.78, 20.54], [-2.63, 4.34, 20.62]], "largest_force_eV_per_A": 0.075}, "run_times": ["structure search with the learned potential PET-MAD and D3 (145 atoms): 408 s on 16 vCPUs (AMD EPYC).", "r²SCAN+rVV10 relaxation of a slab in our DFT code, 7 runs (64 to 145 atoms): 62 to 264 s each on 16 vCPUs (AMD EPYC).", "r²SCAN+rVV10 single point of a slab in our DFT code, 7 runs (64 to 145 atoms): 21 to 285 s each on 16 vCPUs (AMD EPYC, Intel Xeon)."]}